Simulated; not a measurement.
{"step": "Si3H8* → SiH3SiH2* + SiH3*", "face": "CsCl-type RuSi(110)", "about": "Part of a network of reactions for the thermal atomic layer deposition of RuSi on itself. The slab was cut from the crystal at rev-vdW-DF2's lattice (a = 2.931 Å), and is 6.3 Å thick, with its lowest 50% of atoms held and Ru and Si outermost. In rev-vdW-DF2 it had the lowest surface energy of 8 endings of 5 low-index faces that aren't polar, each in its smallest cell, at chemical potentials midway between those of the film's equilibria with its two neighbouring solids. In rev-vdW-DF2's tests of this slab with Cl, CO and an adatom, a finer k-mesh than the energies' moved an energy of adsorption by up to 0.03 eV (1.5%), a wider cell (where the site was the same) by 0.02 eV (1.1%), and more held layers by 0.04 eV (2.2%), where the percentages are of those energies' mean size. The film is taken to be this form of the crystal, though it may grow in another, or be amorphous.", "method": "Plane-wave PAW DFT in our DFT code. rev-vdW-DF2 made the structures and vibrations, from starts that learned potentials proposed, and r²SCAN+rVV10, optB88-vdW and RPBE are single points on those structures. optB88-vdW is close kin to rev-vdW-DF2, so their agreement shows little, and RPBE has no dispersion, so it binds large fragments too weakly. A star marks what is adsorbed. Each fragment is alone in its cell on a clean face, where a film that grows is crowded and rough. Energies are electronic, with no zero-point energy unless they say so. The slab is Ru32Si32, with its lowest 32 atoms held, in a cell of 0.97 nm² by 25 Å, with a dipole correction. Its k-mesh is 2×2 shifted for structures and 3×3 for energies, which are extrapolated from a Gaussian smearing of 0.2 eV. Each energy had a search for lower electronic states. rev-vdW-DF2's also tested for a magnet, and the other methods have spin only where it found one. Wavenumbers are with the slab held still, so by the reduced mass the stretch of a bond to one of its atoms is too low, by up to about half where that atom is much the lighter. Reactants and products are each at their lowest found, and apart, from runs that aren't among those timed here. For a metal complex that any cycle doses, a whole silane, H2, O2, O3 and N2O, that is only among the forms in which it lands from the gas. Free molecules and solids were relaxed in rev-vdW-DF2 too, in cells and meshes of their own, and each method has one cutoff for them and the slab. Atoms count as bonded within 1.22 times the sum of their covalent radii plus 0.1 Å, and hollows of different stacking aren't told apart.", "search": "The learned potential PET-MAD began 18 scans and 40 guesses with the bonds half made, and refined the lowest, which it also tried at 24 other places. Another learned potential climbed from 32 copies of the lowest tops. DFT tried 3 of the lowest paths, and a lower one may exist. Moves between sites and conformers are taken to be faster than the step. One calculator jumped between all these structures, which is the likely cause of any warning on its trajectory's energy.", "known_errors": ["Against 15 barriers of small molecules on Ru, Rh, Ir and NiAl, derived from measurements (three are those of functionals that match molecular beams, one of them RPBE), the mean absolute error was 0.41 eV (46% of the mean size) in rev-vdW-DF2, 0.50 (55%) in r²SCAN+rVV10, 0.35 (39%) in optB88-vdW and 0.16 (18%) in RPBE. On average rev-vdW-DF2 put the 7 from the gas 0.56 eV (77%) too low, the 5 splittings on the surface 0.29 eV (31%) too low and the 3 recombinations 0.28 eV (22%) too high. In rev-vdW-DF2, 29 differences between them of over 0.2 eV (0.87 on average) were 58% off, and 86% had the right sign. So rev-vdW-DF2 missed our pass mark (0.2 eV and 25%, with differences under 50% off and 85% right in sign). RPBE met it. Trends between faces are barely tested. No measured case had a halogen, a precursor or a large ligand, or was on Mo or a silicide.", "A random 162 steps were searched again on PET-MAD alone, about three times as hard and from another seed. In rev-vdW-DF2 its top was over 0.1 eV lower (about 14% of a typical barrier) in 24, and that much higher in 11. Only 10 of the lower ones were converged saddles that lead to the products, and those were at most 0.5 eV lower.", "As a test of the program alone, VASP made r²SCAN+rVV10 single points on the same structures for 1099 steps of smaller fragments without spin. Its barriers differed from our DFT code's by a mean 0.004 eV (0.6% of their mean size), and by at most 0.03."], "outcome": "The top is a saddle that was converged on DFT's forces, with a negative curvature along its mode. DFT relaxations from its two sides gave the structures before and after it. Those could stop at 0.05 eV/Å, so either may be a shelf and no true minimum.", "top_above_the_reactants_eV": {"rev-vdW-DF2": 1.17, "r²SCAN+rVV10": 1.36, "optB88-vdW": 1.05, "RPBE": 1.13, "range": "0.31 eV, 26% of their mean size (0.31 eV without RPBE)"}, "top_above_the_free_molecule_eV": {"rev-vdW-DF2": -2.69, "r²SCAN+rVV10": -2.87, "optB88-vdW": -2.43, "RPBE": -1.23, "range": "1.64 eV, 71% of their mean size (0.44 eV without RPBE)", "signs": "agree"}, "rates": {"about": "By transition-state theory, at kT/h over the highest in free energy of the top and the two sides, with no tunnelling, diffusion or count of equivalent paths. Where two fragments meet, a constant is per site, and is to be multiplied by both coverages. The adsorbate's atoms vibrate harmonically on a rigid slab, with imaginary modes and those under 50 cm⁻¹ raised to that, which understates the entropy of what is loosely bound.", "°C": [200, 300, 400], "forward": {"rev-vdW-DF2_zero_point_change_to_the_top_eV": -0.05, "rev-vdW-DF2_prefactor_over_the_top_at_300_°C_per_s": "2.3e+13", "log10_rate_constant_per_s": {"rev-vdW-DF2": [1.3, 3.5, 5.0], "r²SCAN+rVV10": [-0.7, 1.8, 3.6], "optB88-vdW": [2.6, 4.6, 5.9], "RPBE": [1.8, 3.9, 5.3], "range": [3.3, 2.8, 2.3], "range_without_RPBE": [3.3, 2.8, 2.3]}}, "backward": {"rev-vdW-DF2_zero_point_change_to_the_top_eV": -0.02, "rev-vdW-DF2_prefactor_over_the_top_at_300_°C_per_s": "1.9e+13", "log10_rate_constant_per_s": {"rev-vdW-DF2": [0.8, 3.0, 4.6], "r²SCAN+rVV10": [-0.6, 1.8, 3.6], "optB88-vdW": [1.8, 3.9, 5.3], "RPBE": [0.5, 2.8, 4.4], "range": [2.4, 2.1, 1.7], "range_without_RPBE": [2.4, 2.1, 1.7]}}, "from_the_gas": {"about": "Of an ideal gas that is trapped at every collision, and then either leaves or takes this step, on 15 sites a nm².", "collisions_per_site_and_s_at_10_Pa": [8400.0, 7600.0, 7000.0], "log10_chance_per_collision": {"rev-vdW-DF2": [0.0, 0.0, 0.0], "r²SCAN+rVV10": [0.0, 0.0, 0.0], "optB88-vdW": [0.0, 0.0, 0.0], "RPBE": [0.0, 0.0, 0.0], "range": [0.0, 0.0, 0.0], "range_without_RPBE": [0.0, 0.0, 0.0]}}}, "in_rev-vdW-DF2": {"apart": {"Si3H8*": "Si to 2 Ru (×3); H to 1 Ru (×2)", "SiH3SiH2*": "Si to 2 Ru and 2 Si; Si to 2 Ru; H to 1 Ru", "SiH3*": "Si to 2 Ru; H to 1 Ru"}, "along_the_path": {"before": {"eV_against_the_top_on_the_structures_mesh": -1.13, "parting_Si1–Si5_Å": 2.85, "bonded": "Si to 2 Ru (×3); H to 1 Ru (×2)"}, "top": {"eV_against_the_top_on_the_structures_mesh": 0.0, "parting_Si1–Si5_Å": 3.81, "bonded": "Si to 2 Ru; H to 1 Ru (×2); Si to 1 Ru (×2)"}, "after": {"eV_against_the_top_on_the_structures_mesh": -0.06, "parting_Si1–Si5_Å": 4.18, "bonded": "Si to 2 Ru; H to 1 Ru (×2); Si to 1 Ru (×2)"}}, "at_the_top": {"bonds_to_the_slab_Å": {"Si1–Ru(s)": [2.41, 2.64], "H4–Ru(s)": [1.77], "Si5–Ru(s)": [2.42], "Si8–Ru(s)": [2.57], "H9–Ru(s)": [1.68]}, "own_bonds_Å": {"Si1–H2": 1.5, "Si1–H3": 1.5, "Si1–H4": 1.67, "Si5–H6": 1.5, "Si5–H7": 1.5, "Si5–Si8": 2.39, "Si8–H9": 1.73, "Si8–H10": 1.5, "Si8–H11": 1.5}, "bader_charge_e": 0.3, "bader_charges_e": {"Si1": 1.87, "Si5": 1.49, "Si8": 1.65}, "work_function_eV": {"clean": 5.14, "with_it": 5.05}, "d_band_centre_of_the_bonded_atoms_when_clean_eV": -1.33, "largest_move_of_a_slab_atom_Å": 0.23, "wavenumbers_cm-1": "57i 54 70 95 158 171 245 286 296 347 366 368 471 498 575 592 604 640 665 701 872 912 938 1072 1297 1444 1741 2079 2090 2100 2103 2108 2110", "structure_Å": "Si1 0.00 0.00 2.01; H2 -0.96 0.72 2.92; H3 1.01 -0.67 2.90; H4 -0.96 -1.35 1.75; Si5 2.04 3.20 2.26; H6 2.61 2.05 3.04; H7 0.71 3.52 2.88; Si8 3.46 5.11 2.47; H9 4.64 6.04 1.62; H10 2.75 6.22 3.18; H11 4.61 4.65 3.32; Ru(s) -0.96 -1.37 -0.03; Ru(s) 0.67 0.99 -0.08; Ru(s) 2.38 3.37 -0.12; Ru(s) 4.06 5.81 0.06"}}, "doubts": ["Some of these results are doubtful; see the notes after them."], "notes_on_the_results": {"doubts": ["SiH3SiH2* is 0.63 eV higher in rev-vdW-DF2 in the lowest pose found with no bond past the usual limit.", "On PET-MAD the molecule broke as it landed in 82 of 112 tries, so it probably also has a faster way to split than this one."]}, "run_times": ["a search for a fragment's poses with the learned potential PET-MAD (75 atoms): 944 s on 16 vCPUs (AMD EPYC).", "a search for a step's saddles with the learned potential PET-MAD (75 atoms): 905 s on 16 vCPUs (AMD EPYC).", "rev-vdW-DF2 search for a saddle and its ends in our DFT code, with the learned potential PET-MAD choosing the steps, 2 runs (75 atoms): 325 to 561 s each on 16 vCPUs (AMD EPYC).", "rev-vdW-DF2 relaxation of a slab in our DFT code (64 atoms): 22 s on 16 vCPUs (AMD EPYC).", "rev-vdW-DF2 single point on a slab in our DFT code, with a search for lower electronic states, 3 runs (64 to 75 atoms): 13 to 233 s each on 16 vCPUs (AMD EPYC).", "r²SCAN+rVV10 single point on a slab in our DFT code, with a search for lower electronic states, 2 runs (64 to 75 atoms): 79 to 141 s each on 16 vCPUs (AMD EPYC).", "optB88-vdW single point on a slab in our DFT code, with a search for lower electronic states, 2 runs (64 to 75 atoms): 22 to 41 s each on 16 vCPUs (AMD EPYC).", "RPBE single point on a slab in our DFT code, with a search for lower electronic states, 2 runs (64 to 75 atoms): 19 to 42 s each on 16 vCPUs (AMD EPYC, Intel Xeon).", "searches for saddles and their ends with a learned potential, and not DFT (75 atoms): 21 s on one shared H100.", "rev-vdW-DF2 force constants of an adsorbate by finite differences in our DFT code, 2 runs (75 atoms): 345 to 393 s each on 16 vCPUs (AMD EPYC)."]}